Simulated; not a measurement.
{"material": "amorphous Ge₁₃Se₄₉Te₃₈", "family": "infrared chalcogenide glasses", "design": {"base": "Se", "second": "Ge", "second_percent": 13, "third": "Te", "third_percent": 38, "fourth": null, "fourth_percent": 0}, "nominal_atomic_percent": {"Ge": 13.0, "Se": 49.0, "Te": 38.0}, "method": "One cell of this glass, which learned potentials quenched from the melt and DFT then relaxed. One cell's values scatter about the glass's. The melts were cooled under a load, which was chosen to bring six trial glasses near their measured densities. So fast a quench leaves more disorder than a real glass has, and the composition may really crystallise or unmix. The cells were relaxed in r²SCAN+rVV10 at one k-point, without spin, first by VASP and then more tightly by our DFT code, which moved this cell's atoms by up to 0.05 Å. The density, the neighbours, the spectrum and HSE06's levels are our DFT code's, of the cells as it left them. The moduli, the formation energy and any dielectric constant are VASP's, of the cells as VASP had left them. A cell counts as relaxed if no force is over 0.15 eV/Å. A learned potential proposes how the ions follow a strain or a field, and directions in which it slides are pinned. That can leave one cell's modulus a fifth too high. The moduli are Voigt's averages, an upper bound. Neighbours are counted within 0.4 Å of the sum of their covalent radii but not across four-membered rings, and their means are over the atoms. The mean bond length averages each kind of bond's median. The formation energy is from the elements' crystals and molecules, whose runs had their own cutoff and k-meshes, with no correction. The electrons' responses are plain r²SCAN's. The spectrum is our DFT code's, of independent electrons on a 2×2×2 mesh, with the empty bands raised by HSE06's shift. Tauc's line is fitted where α is 100,000 to 400,000 per cm. The index is at 1550 nm, from that spectrum alone. The index leaves out the defects' absorption, below the Tauc gap or under 0.25 eV in r²SCAN. From that cut up to the foot of the range of Tauc's fit, or to 0.2 eV above the cut if that is higher, ε₂ is capped by a curve of Tauc's form, (1 − cut/E)², which is scaled to meet the spectrum there, so that ε₂ falls to zero with no step. That shape is a choice. The cut, and the share of ε₂ that the cap keeps, are the whole glass's. A nearly gapless cell's index can be a fifth from the others'. In plain r²SCAN this cell's gap is 0.25 eV at Γ, but 0.06 eV on the spectrum's mesh, so a gap at Γ overstates its band gap.", "check_against_measurements": {"summary": "Against measurements on chalcogenide films and glasses, this method's mean error, and its root-mean-square error in a change, were: density 3% low and 4% (32 cases, and 1 with no value); Young's modulus 14% low and 20% (32 cases); index 7% high and 11% (18 cases); dielectric constant κ 4% high and 24% (8 cases, and 2 with no value); Tauc gap 22% low and 29% (27 cases). Over amorphous materials of all sorts, they were 1% high and 2% for 50 bond lengths, and 1% high and 13% for 53 coordination numbers. Between like materials the Tauc gap did no better than predicting no change. There were too few cases to judge dielectric constant κ. No formation energy or thermal conductivity was compared. The check didn't have the cap on the spectrum, or our DFT code's relaxation, spectra and levels, so the errors with those are untested.", "properties": {"density": {"bar": "met", "least_change_taken_as_resolved": "10%"}, "Young's modulus": {"bar": "missed, with an error in a change of 20%, against a bar of 13% and 44% for predicting no change", "least_change_taken_as_resolved": "22%"}, "refractive index": {"bar": "missed, with an error in a change of 11%, against a bar of 3.5% and 22% for predicting no change", "least_change_taken_as_resolved": "13%"}, "mean bond length": {"bar": "missed, with an error in a change of 2.7% among films, against a bar of 2% and 22% for predicting no change", "least_change_taken_as_resolved": "4%"}, "mean coordination number": {"bar": "missed, with an error in a change of 13% (15% among films), against a bar of 10% and 69% for predicting no change", "least_change_taken_as_resolved": "17%"}}, "failed": {"Tauc gap, between like materials": "an error in a change of 29%, against a bar of 9% and 24% for predicting no change"}}, "atoms_in_the_cell": {"Ge": 13, "Se": 49, "Te": 38}, "density_g_per_cm3": 4.829, "youngs_modulus_gpa": null, "mean_coordination": 2.34, "mean_bond_length_angstrom": 2.525, "formation_energy_ev_per_atom": -0.016, "refractive_index": 3.195, "tauc_gap_ev": 1.069, "bulk_modulus_gpa": null, "shear_modulus_gpa": null, "hse06_gap_between_levels_at_gamma_ev": 0.393, "failures": ["It gave no response to a field. As VASP had left it, its gap in r²SCAN is under 0.25 eV, which is too narrow for a finite field."], "structure_from_the_learned_potential": {"cubic_cell_side_angstrom": 14.901, "positions_angstrom": {"Ge": [[14.026, 6.068, 11.585], [11.183, 11.259, 2.82], [13.602, 8.419, 3.59], [9.272, 4.744, 11.879], [3.747, 2.909, 3.308], [9.068, 2.245, 3.928], [6.702, 0.865, 1.966], [12.653, 4.334, 13.709], [11.807, 14.326, 12.112], [1.367, 7.633, 9.399], [14.491, 11.878, 4.01], [0.228, 9.649, 6.649], [2.677, 12.198, 5.763]], "Se": [[2.405, 1.074, 9.942], [1.408, 2.887, 2.783], [13.701, 11.484, 6.206], [8.541, 0.613, 9.008], [1.109, 7.411, 11.75], [6.598, 8.0, 6.64], [3.457, 3.104, 10.085], [5.816, 11.648, 8.854], [0.141, 9.63, 9.011], [4.111, 7.86, 0.525], [12.73, 6.699, 13.481], [9.65, 2.796, 6.146], [14.329, 7.614, 5.738], [6.521, 13.468, 1.475], [4.643, 5.114, 3.544], [8.133, 10.284, 4.113], [10.189, 5.974, 4.392], [5.919, 12.625, 12.68], [14.044, 1.354, 9.07], [11.665, 14.571, 14.445], [11.552, 10.529, 8.803], [4.781, 2.08, 1.334], [11.417, 9.252, 4.037], [12.974, 3.279, 0.914], [2.406, 13.072, 7.946], [9.688, 4.27, 9.644], [11.153, 1.453, 11.04], [10.193, 12.548, 11.914], [13.745, 6.515, 2.26], [8.221, 6.873, 3.358], [8.441, 1.901, 0.712], [9.512, 7.016, 12.594], [10.912, 10.785, 0.508], [8.469, 3.779, 2.158], [0.148, 10.032, 2.627], [2.377, 9.863, 5.695], [14.259, 3.728, 12.049], [7.086, 4.207, 12.725], [9.298, 12.308, 3.843], [1.344, 13.448, 4.175], [10.461, 3.439, 13.463], [12.79, 13.024, 2.837], [10.66, 0.814, 2.932], [4.687, 1.508, 12.911], [13.016, 6.26, 9.47], [7.047, 1.003, 4.301], [7.881, 14.196, 7.18], [3.623, 7.812, 8.611], [8.903, 7.284, 1.139]], "Te": [[1.346, 2.709, 6.186], [8.22, 6.115, 8.155], [13.567, 10.975, 12.304], [5.371, 13.904, 7.623], [12.546, 0.736, 4.788], [4.309, 9.158, 11.714], [9.865, 12.294, 9.379], [1.179, 10.758, 13.379], [1.484, 7.034, 1.58], [3.933, 11.211, 2.451], [2.855, 14.234, 0.563], [6.982, 7.891, 12.239], [3.55, 5.487, 7.46], [4.809, 10.599, 14.032], [3.913, 1.806, 5.691], [5.138, 8.713, 2.634], [2.624, 0.081, 12.512], [6.442, 0.703, 11.206], [13.873, 1.107, 14.792], [8.562, 9.779, 0.616], [5.034, 12.489, 4.735], [10.422, 6.972, 6.716], [5.882, 2.641, 9.268], [10.693, 8.589, 10.453], [6.026, 5.497, 10.842], [7.865, 13.193, 14.199], [3.403, 11.188, 9.672], [12.085, 3.332, 5.647], [0.03, 0.369, 6.907], [7.966, 10.063, 6.713], [8.159, 9.905, 10.494], [11.48, 0.78, 8.629], [2.664, 6.039, 4.823], [0.575, 12.836, 0.232], [1.463, 5.326, 14.393], [1.765, 2.611, 0.275], [13.992, 13.39, 11.007], [0.392, 5.437, 8.431]]}}, "structure_relaxed_by_dft": {"cubic_cell_side_angstrom": 14.922, "positions_angstrom": {"Ge": [[14.107, 6.081, 11.606], [11.151, 11.271, 2.863], [13.58, 8.427, 3.568], [9.318, 4.816, 11.984], [3.776, 2.86, 3.287], [9.066, 2.139, 4.005], [6.768, 0.78, 1.97], [12.705, 4.347, 13.748], [11.924, 14.237, 12.059], [1.404, 7.609, 9.357], [14.449, 11.878, 4.007], [0.227, 9.647, 6.637], [2.619, 12.236, 5.715]], "Se": [[2.495, 1.029, 9.824], [1.438, 2.774, 2.781], [13.697, 11.464, 6.213], [8.675, 0.326, 9.273], [1.209, 7.372, 11.732], [6.662, 7.969, 6.7], [3.478, 3.088, 10.014], [5.843, 11.813, 9.06], [0.191, 9.638, 9.004], [4.069, 7.928, 0.621], [12.833, 6.728, 13.499], [9.596, 2.748, 6.232], [14.383, 7.607, 5.694], [6.811, 13.395, 1.447], [4.652, 5.092, 3.448], [8.131, 10.371, 4.398], [9.964, 5.849, 4.336], [5.679, 12.819, 12.724], [14.141, 1.391, 9.177], [11.743, 14.465, 14.398], [11.167, 10.262, 8.5], [4.842, 1.991, 1.347], [11.41, 9.263, 4.08], [13.023, 3.248, 0.914], [2.372, 13.055, 7.936], [9.636, 4.239, 9.73], [11.213, 1.377, 11.122], [10.311, 12.475, 11.751], [13.682, 6.518, 2.25], [8.121, 7.014, 3.372], [8.469, 1.915, 0.757], [9.586, 7.065, 12.721], [10.869, 10.867, 0.535], [8.42, 3.716, 2.294], [0.072, 10.054, 2.576], [2.356, 9.896, 5.618], [14.286, 3.72, 12.06], [7.084, 4.361, 12.752], [9.369, 12.334, 4.041], [1.241, 13.499, 4.18], [10.5, 3.501, 13.547], [12.769, 13.034, 2.848], [10.728, 0.847, 2.936], [4.628, 1.603, 12.925], [13.072, 6.291, 9.497], [7.074, 0.817, 4.316], [7.868, 14.42, 7.201], [3.647, 7.77, 8.527], [8.862, 7.366, 1.162]], "Te": [[1.392, 2.706, 6.146], [8.455, 6.246, 8.304], [13.63, 10.928, 12.274], [5.392, 13.932, 7.637], [12.517, 0.78, 4.851], [4.364, 9.203, 11.727], [9.967, 12.505, 9.22], [1.216, 10.717, 13.396], [1.426, 7.024, 1.579], [3.632, 11.482, 2.335], [2.852, 14.253, 0.561], [6.982, 7.881, 12.327], [3.537, 5.466, 7.381], [4.78, 10.722, 13.994], [3.989, 1.859, 5.698], [5.005, 9.076, 2.607], [2.641, 0.114, 12.396], [6.548, 0.835, 11.39], [13.886, 1.076, 14.804], [8.547, 9.839, 0.554], [4.941, 12.593, 4.639], [10.589, 6.845, 6.595], [5.965, 2.7, 9.395], [10.655, 8.685, 10.507], [6.083, 5.49, 10.731], [7.831, 13.183, 14.052], [3.378, 11.165, 9.523], [12.012, 3.371, 5.667], [0.049, 0.433, 6.957], [7.971, 10.028, 6.984], [8.117, 9.878, 10.753], [11.601, 0.95, 8.653], [2.713, 6.074, 4.746], [0.612, 12.773, 0.244], [1.53, 5.279, 14.473], [1.784, 2.48, 0.262], [14.085, 13.319, 10.919], [0.379, 5.411, 8.43]]}}, "structure_as_vasp_had_left_it": {"cubic_cell_side_angstrom": 14.927, "positions_angstrom": {"Ge": [[14.126, 6.085, 11.611], [11.145, 11.271, 2.878], [13.58, 8.427, 3.58], [9.33, 4.818, 11.994], [3.782, 2.845, 3.286], [9.063, 2.148, 4.002], [6.777, 0.766, 1.964], [12.72, 4.352, 13.758], [11.929, 14.237, 12.059], [1.421, 7.612, 9.36], [14.447, 11.885, 4.011], [0.236, 9.656, 6.644], [2.62, 12.253, 5.714]], "Se": [[2.476, 1.075, 9.813], [1.439, 2.757, 2.791], [13.707, 11.475, 6.225], [8.68, 0.351, 9.279], [1.23, 7.371, 11.739], [6.663, 7.952, 6.705], [3.498, 3.11, 10.032], [5.855, 11.815, 9.042], [0.205, 9.645, 9.014], [4.066, 7.918, 0.641], [12.846, 6.735, 13.505], [9.594, 2.75, 6.234], [14.4, 7.611, 5.703], [6.844, 13.384, 1.441], [4.658, 5.081, 3.436], [8.125, 10.365, 4.409], [9.948, 5.844, 4.328], [5.666, 12.828, 12.73], [14.149, 1.375, 9.173], [11.744, 14.464, 14.4], [11.163, 10.272, 8.501], [4.833, 1.955, 1.342], [11.412, 9.265, 4.105], [13.03, 3.249, 0.922], [2.378, 13.071, 7.939], [9.654, 4.242, 9.74], [11.23, 1.38, 11.123], [10.305, 12.482, 11.743], [13.681, 6.513, 2.266], [8.104, 7.013, 3.369], [8.466, 1.926, 0.75], [9.599, 7.072, 12.731], [10.865, 10.868, 0.548], [8.393, 3.723, 2.291], [0.059, 10.06, 2.574], [2.363, 9.91, 5.615], [14.303, 3.722, 12.07], [7.092, 4.363, 12.763], [9.364, 12.329, 4.068], [1.238, 13.51, 4.172], [10.513, 3.499, 13.555], [12.756, 13.044, 2.863], [10.731, 0.87, 2.925], [4.616, 1.598, 12.925], [13.091, 6.298, 9.5], [7.076, 0.813, 4.315], [7.867, 14.467, 7.206], [3.663, 7.78, 8.523], [8.849, 7.365, 1.161]], "Te": [[1.401, 2.708, 6.147], [8.459, 6.242, 8.311], [13.609, 10.912, 12.278], [5.39, 13.951, 7.641], [12.523, 0.794, 4.845], [4.37, 9.205, 11.721], [9.958, 12.515, 9.209], [1.194, 10.693, 13.4], [1.429, 7.026, 1.598], [3.629, 11.499, 2.329], [2.83, 14.251, 0.54], [6.99, 7.881, 12.335], [3.557, 5.469, 7.381], [4.766, 10.728, 13.997], [4.007, 1.865, 5.709], [5.008, 9.09, 2.612], [2.634, 0.108, 12.377], [6.554, 0.833, 11.407], [13.892, 1.074, 14.812], [8.539, 9.842, 0.554], [4.942, 12.615, 4.633], [10.593, 6.833, 6.586], [5.982, 2.698, 9.4], [10.662, 8.692, 10.516], [6.096, 5.491, 10.735], [7.836, 13.182, 14.035], [3.388, 11.172, 9.525], [12.011, 3.389, 5.671], [0.048, 0.429, 6.944], [7.975, 10.009, 6.996], [8.116, 9.883, 10.754], [11.601, 0.94, 8.651], [2.721, 6.07, 4.737], [0.585, 12.77, 0.228], [1.53, 5.282, 14.489], [1.782, 2.477, 0.266], [14.085, 13.302, 10.915], [0.395, 5.412, 8.433]]}}, "notes_on_the_results": {"why_null": "Values of youngs_modulus_gpa, bulk_modulus_gpa and shear_modulus_gpa that aren't known to be sound are left out."}, "run_times": ["melt and quench on a learned NEP in LAMMPS, and an anneal on PET-MAD-S 1.6, 6 runs (100 atoms): 758 to 1,126 s each on 4 vCPUs (AMD EPYC, Intel Xeon).", "r²SCAN+rVV10 relaxation in our DFT code, 6 runs (100 atoms): 90 to 381 s each on 8 vCPUs (AMD EPYC).", "r²SCAN optical spectrum and HSE06 levels in our DFT code, 6 runs (100 atoms): 131 to 352 s each on 16 vCPUs (AMD EPYC, Intel Xeon)."]}